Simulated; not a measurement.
{"formula": "Ni12B5As", "space_group": "Immm", "property": "relaxed structure and formation energy", "method": {"name": "r²SCAN", "program": "dft", "known_error": "On alloys and other crystals with few anions or none in our tests, it missed measured formation enthalpies by 0.05 eV per atom and volumes by 1.5% on average. Its competing phases and elements may have used any of our builds. Put on one zero, their energies agreed within 0.13 meV per atom in nine of ten, but about one magnetic run in fifty ended in another state."}, "notes": ["A learned potential took the relaxation's first steps, and DFT finished it. No distortion of lower symmetry was looked for, except any that an order of spins or orbitals brings, so the crystal may be unstable against one.", "The hull is built from a list of measured and predicted phases of these elements, in the same method. Most of those were relaxed by a learned potential and then loosely by DFT, which in a few left the potential's cell as it was.", "In our tests the cohesive energies of 22 transition metals missed by 0.4 eV per atom on average, and a compound carries its elements' errors in proportion.", "The states at the Fermi level are averaged over about 0.1 eV.", "A label such as Ni1 counts that element's sites, in the structure's order.", "Our list of phases has no other structure of this formula, so none was compared."], "values": {"formation_energy_eV_per_atom": -0.231, "energy_above_hull_meV_per_atom": 53, "cohesive_energy_eV_per_atom": 5.21, "band_gap_eV": 0.0, "states_at_fermi_level_per_eV_per_atom": 0.52, "unenhanced_sommerfeld_coefficient_mJ_per_K2_per_mol_of_atoms": 1.21, "density_g_per_cm3": 8.35, "volume_Å3_per_atom": 9.21, "magnetic_order": "none", "dimensions_of_bonding": 3, "is_polar": false, "nearest_neighbours_Å": {"B–B": 1.79, "Ni–B": 1.98, "Ni–As": 2.38}, "neighbours": {"Ni1": "3 B (1 at 2.01, 1 at 2.11 and 1 at 2.39 Å, the nearest two 67° apart), 1 As at 2.38 Å and 9 Ni at 2.47 to 2.64 Å", "Ni2": "3 B (1 at 1.98 and 2 at 2.07 Å), 10 Ni at 2.45 to 2.73 Å and 1 As at 2.46 Å", "Ni3": "4 B (2 at 2.08, 1 at 2.16 and 1 at 2.23 Å), 9 Ni at 2.42 to 2.73 Å and 1 As at 2.57 Å", "B1": "8 Ni (4 at 2.11 and 4 at 2.23 Å) and 2 B at 2.29 Å", "B2": "8 Ni (2 at 2.01, 4 at 2.07 and 2 at 2.16 Å) and 2 B at 2.10 and 2.29 Å", "B3": "1 B at 1.79 Å and 8 Ni (2 at 1.98, 4 at 2.08 and 2 at 2.39 Å)", "As": "12 Ni (4 at 2.38, 4 at 2.46 and 4 at 2.57 Å) [AsNi₁₂ icosahedron]"}, "lowest_mixture_of_other_formulas": [{"formula": "Ni2B", "space_group": "I4/mcm", "share_of_atoms": 0.729, "formation_energy_eV_per_atom": -0.288, "structure_is_from": "the Materials Project"}, {"formula": "Ni3B", "space_group": "Pnma", "share_of_atoms": 0.139, "formation_energy_eV_per_atom": -0.241, "structure_is_from": "the Materials Project"}, {"formula": "Ni11As8", "space_group": "P4_12_12", "share_of_atoms": 0.132, "formation_energy_eV_per_atom": -0.309, "structure_is_from": "the Materials Project"}], "energy_above_that_mixture_meV_per_atom": 53}, "structure": {"cell": {"a": 6.63, "b": 6.677, "c": 7.489}, "sites": [["Ni", "8l", 0, 0.1849, 0.2289], ["Ni", "8m", 0.3151, 0, 0.326], ["Ni", "8n", 0.2828, 0.1812, 0], ["B", "2a", 0, 0, 0], ["B", "4g", 0, 0.3426, 0], ["B", "4j", 0.5, 0, 0.1192], ["As", "2c", 0.5, 0.5, 0]], "relaxed_in": "r²SCAN", "before_relaxation": {"source": "a calculated one from the Alexandria database", "space_group": "Immm", "cell": {"a": 6.708, "b": 6.763, "c": 7.535}, "sites": [["Ni", "8l", 0, 0.1844, 0.2281], ["Ni", "8m", 0.3155, 0, 0.3254], ["Ni", "8n", 0.2818, 0.1809, 0], ["B", "2a", 0, 0, 0], ["B", "4g", 0, 0.344, 0], ["B", "4j", 0.5, 0, 0.1177], ["As", "2c", 0.5, 0.5, 0]]}}, "notes_on_the_results": {"notes": ["The formation energy is relative to ferromagnetic fcc Ni, α-rhombohedral B and black As (not its usual form).", "No lower state came from starting with parallel or opposed spins."]}, "run_times": {"relaxation_and_ground_state": ["The learned potential PET-OMat, first guess at the structure, which DFT may not use (18 atoms): 10 s on 4 vCPUs (AMD EPYC).", "r²SCAN single point, 2 runs (18 atoms): 9 s (192 k-points, light settings) and 21 s (4×4×4 k-mesh, spin-polarised) on 4 vCPUs.", "r²SCAN single point, 9 runs: from 10 s (18 atoms, 192 k-points, spin-polarised, light settings) to 32 s (36 atoms, 96 k-points, spin-polarised, light settings) on 16 vCPUs, summing to 2.8 min.", "r²SCAN relaxation (18 atoms, 6×6×6 k-mesh, 7 steps): 13 s on 16 vCPUs (Intel Xeon).", "r²SCAN single point with band energies (18 atoms, 288 k-points, bands at 244 k-points): 25 s on 16 vCPUs (AMD EPYC).", "Together these used 57 vCPU-minutes."]}}